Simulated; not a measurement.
{"formula": "Cu2HgGeSe2S2", "space_group": "C2", "property": "Seebeck coefficient against doping and temperature", "of": {"carriers": "holes"}, "method": {"name": "Boltzmann equation at a constant relaxation time, on HSE06's bands with spin–orbit coupling, as our own script fitted them to its levels and r²SCAN's", "program": "The DFT code and BoltzTraP2 26.3.1", "known_error": "In our tests on five undoped semimetals at 300 K, it had the wrong sign in two, and missed the measured coefficients by 8 to 79 μV/K, while it gave another, Fe₂VAl, a false gap of about 1 eV. In later tests with the DFT code on ScAs and WSi₂, whose bands overlap by over 1 eV, it had the right signs, and missed their small coefficients by up to 7 μV/K. In our tests on 16 doped crystals with gaps under 1 eV in r²SCAN, it missed 66 measured coefficients by 20 μV/K in the median, and nine in ten by under 70."}, "notes": ["BoltzTraP2 interpolated the bands from 331 k-points that symmetry leaves distinct, and misses further points near the edges by about 4 meV.", "Each mass is that of one parabolic band with as many holes and the same conductivity or Seebeck coefficient. Those are of the holes alone, and count the undoped crystal's own among them.", "The values without an axis are for grains of all orientations side by side. In so low a symmetry the axes are the conductivity's principal ones, which are found anew at each doping and temperature.", "While one sign of carrier conducts, the coefficient depends on how the relaxation time changes with energy, and not on its length. The second set of values has scattering in proportion to the density of states, which in doped crystals missed measurements by more, nearly always falling short, and sometimes had the wrong sign.", "Doping only moves the Fermi level in the static crystal's bands, which is crude at 10²¹ per cm³. Phonon drag and polarons are left out, and whether the crystal can be so doped or so heated isn't calculated.", "The remaining notes are on the crystal's structure and ground state.", "The ground state's two gaps alone don't show whether spin–orbit coupling has inverted the bands.", "r²SCAN puts Cu's and Ag's filled d levels too high, so such a compound's gap is typically 0.6 to 1.1 eV too narrow, and can close."], "caution": "Some of these results are doubtful; see the notes after them.", "structure": {"cell": {"a": 12.11, "b": 5.64, "c": 5.656, "beta": 117.1}, "sites": [["Cu", "4c", 0.2505, 0, 0.2803], ["Hg", "2a", 0, 0.5024, 0], ["Ge", "2b", 0, 0.0176, 0.5], ["Se", "4c", 0.1398, 0.7805, 0.8652], ["S", "4c", 0.1323, 0.234, 0.4036]], "relaxed_in": "r²SCAN", "starting_structure": "a calculated one from the Open Quantum Materials Database"}, "values": {"net_doping_per_cm3": [1e+18, 1e+19, 1e+20, 1e+21], "seebeck_coefficient_microvolt_per_K": {"300 K": [448, 261, 125, 58], "600 K": [599, 404, 230, 108], "900 K": [408, 487, 302, 147]}, "seebeck_coefficient_with_scattering_by_density_of_states_microvolt_per_K": {"300 K": [348, 166, 42, 25], "600 K": [464, 283, 116, 42], "900 K": [-410, 278, 180, 62]}, "seebeck_coefficient_by_axis_microvolt_per_K": {"best conducting": {"300 K": [429, 242, 109, 50], "600 K": [572, 378, 206, 94], "900 K": [437, 461, 277, 131]}, "second": {"300 K": [474, 282, 131, 59], "600 K": [611, 416, 236, 111], "900 K": [416, 495, 308, 151]}, "third": {"300 K": [492, 306, 168, 68], "600 K": [658, 463, 279, 124], "900 K": [346, 530, 342, 164]}}, "conductivity_over_relaxation_time_1e18_per_ohm_m_s": {"300 K": [0.06, 0.57, 4.5, 34], "600 K": [0.044, 0.44, 4.0, 33], "900 K": [0.05, 0.37, 3.6, 31]}, "conductivity_over_relaxation_time_by_axis_1e18_per_ohm_m_s": {"best conducting": {"300 K": [0.11, 1.0, 7.0, 40], "600 K": [0.068, 0.66, 5.7, 38], "900 K": [0.064, 0.5, 4.7, 35]}, "second": {"300 K": [0.05, 0.5, 4.5, 35], "600 K": [0.043, 0.43, 4.1, 34], "900 K": [0.05, 0.38, 3.7, 33]}, "third": {"300 K": [0.019, 0.19, 2.0, 27], "600 K": [0.022, 0.22, 2.3, 27], "900 K": [0.036, 0.24, 2.4, 25]}}, "undoped_seebeck_coefficient_microvolt_per_K": {"600 K": -409, "900 K": -273}, "undoped_seebeck_coefficient_with_scattering_by_density_of_states_microvolt_per_K": {"600 K": -625, "900 K": -408}, "undoped_seebeck_coefficient_by_axis_microvolt_per_K": {"best conducting": {"600 K": -314, "900 K": -226}, "second": {"600 K": -415, "900 K": -272}, "third": {"600 K": -528, "900 K": -331}}, "undoped_conductivity_over_relaxation_time_1e18_per_ohm_m_s": {"600 K": 0.0024, "900 K": 0.054}, "undoped_conductivity_over_relaxation_time_by_axis_1e18_per_ohm_m_s": {"best conducting": {"600 K": 0.0028, "900 K": 0.059}, "second": {"600 K": 0.0024, "900 K": 0.055}, "third": {"600 K": 0.0021, "900 K": 0.049}}, "undoped_carriers_of_each_sign_per_cm3": {"600 K": 9500000000000000.0, "900 K": 2.4e+17}, "fermi_level_below_the_valence_band_top_eV": {"300 K": [-0.06, 0.0, 0.09, 0.26], "600 K": [-0.21, -0.09, 0.04, 0.25], "900 K": [-0.39, -0.21, -0.02, 0.22]}, "conductivity_mass_in_electron_masses": {"300 K": [0.47, 0.49, 0.62, 0.83], "600 K": [0.64, 0.64, 0.7, 0.85], "900 K": [0.76, 0.76, 0.78, 0.91]}, "seebeck_mass_in_electron_masses": {"300 K": [0.7, 0.74, 1.0, 2.0], "600 K": [1.1, 1.2, 1.3, 2.0], "900 K": [1.5, 1.5, 1.6, 2.0]}, "highest_power_factor_over_relaxation_time_1e10_W_per_m_K2_s": {"300 K": 12, "600 K": 39, "900 K": 67}, "doping_at_that_power_factor_per_cm3": {"300 K": 1e+21, "600 K": 1e+21, "900 K": 1e+21}, "seebeck_coefficient_at_that_power_factor_microvolt_per_K": {"300 K": 58, "600 K": 108, "900 K": 147}, "with_a_coefficient_of_at_least_100_microvolt_per_K": {"highest_power_factor_over_relaxation_time_1e10_W_per_m_K2_s": {"300 K": 8.6}, "doping_at_that_power_factor_per_cm3": {"300 K": 2e+20}, "seebeck_coefficient_at_that_power_factor_microvolt_per_K": {"300 K": 101}}, "gap_of_these_bands_eV": 0.74}, "ground_state": {"method": "r²SCAN", "program": "dft", "energy_above_hull_meV_per_atom": 19, "magnetic_order": "none"}, "notes_on_the_results": {"notes": ["The bands are r²SCAN's, corrected by a fit to HSE06's own levels at 52 k-points. Near the edges the fit misses a point that is left out of it by about 10 meV, on average.", "The bands have a gap of 0.74 eV, against a gap of 0.06 eV in r²SCAN with spin–orbit coupling. HSE06 was made self-consistent on a thin k-mesh, which can widen a narrow gap by about 0.05 eV.", "Within 0.3 eV of their top, the valence bands have maxima at Γ (one valley), at Γ (one valley, 0.07 eV lower) and at Γ (one valley, with one spin, 0.15 eV lower). Near the valence band's top the fit misses one of HSE06's own levels by 25 meV, so a valley there may be only the fit's, and the holes' masses and coefficients may be well off. Where the coupling parts the spins, a valley that is named for a point may lie beside it.", "The undoped crystal's own electrons and holes change the coefficient by 10 μV/K or more up to 10¹⁸ per cm³ at 900 K, and the second set's often at heavier doping and lower temperature too. Those values hang on the gap, and on giving electrons and holes the same relaxation time.", "The undoped values hang on the gap, and the coefficient above all on the assumption that electrons and holes have the same relaxation time. At 600 K they hold only for a perfect crystal, since a real one's defects can outnumber so few carriers. At 300 K the gap is too wide for the sums to give them.", "The highest power factor is sought among the dopings of 10¹⁷ to 10²¹ per cm³ that give the coefficient the carriers' own sign, and leave the Fermi level within 0.5 eV of the gap. At 300, 600 and 900 K it is still rising at one of those limits. At 300 K its coefficient is under 100 μV/K in size, so the carriers' own conduction of heat would leave a poor thermoelectric."]}, "run_times": {"this_property": ["r²SCAN+SOC single point with band energies, 9 runs (8 atoms, 336 k-points): from 44 s (bands at 5 k-points) to 89 s (bands at 125 k-points) on 16 vCPUs (AMD EPYC), summing to 8.1 min.", "Gaussian-process model of a hybrid's correction to the bands, 4 runs: 1 to 2 s each on 4 vCPUs (AMD EPYC), summing to 7 s.", "HSE06+SOC single point with band energies, 3 runs (8 atoms, 3×3×3 k-mesh, light settings): from 2.2 min (bands at 12 k-points) to 3.2 min (bands at 18 k-points) on 16 vCPUs (AMD EPYC), summing to 7.8 min.", "BoltzTraP2, band interpolation and Boltzmann transport (8 atoms, 10 bands, 331 irreducible k-points): 23 s on 4 vCPUs (AMD EPYC).", "BoltzTraP2, band interpolation and search for valleys (8 atoms, 10 bands, 331 irreducible k-points): 22 s on 4 vCPUs (AMD EPYC).", "Together these used 4.3 vCPU-hours."]}}